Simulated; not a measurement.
{"formula": "BaSe3", "space_group": "P-42_1m", "property": "Seebeck coefficient against doping and temperature", "of": {"carriers": "electrons"}, "method": {"name": "Boltzmann equation at a constant relaxation time, on HSE06's bands with spin–orbit coupling, as our own script fitted them to its levels and r²SCAN's", "program": "The DFT code and BoltzTraP2 26.3.1"}, "notes": ["BoltzTraP2 interpolated the bands from 178 k-points that symmetry leaves distinct, and misses further points near the edges by about 1 meV.", "Each mass is that of one parabolic band with as many electrons and the same conductivity or Seebeck coefficient.", "The values without an axis are for grains of all orientations side by side.", "While one sign of carrier conducts, the coefficient depends on how the relaxation time changes with energy, and not on its length. The second set of values has scattering in proportion to the density of states, which in doped crystals missed measurements by more, nearly always falling short, and sometimes had the wrong sign.", "Doping only moves the Fermi level in the static crystal's bands, which is crude at 10²¹ per cm³. Phonon drag and polarons are left out, and whether the crystal can be so doped or so heated isn't calculated.", "The remaining notes are on the crystal's structure and ground state.", "The gap in r²SCAN+rVV10 is typically 20 to 30% too narrow, by our tests."], "caution": "Some of these results are doubtful; see the notes after them.", "values": {"net_doping_per_cm3": [1e+18, 1e+19, 1e+20, 1e+21], "seebeck_coefficient_microvolt_per_K": {"300 K": [-460, -267, -108, -56], "600 K": [-576, -380, -203, -98], "900 K": [-658, -461, -274, -129]}, "seebeck_coefficient_with_scattering_by_density_of_states_microvolt_per_K": {"300 K": [-392, -202, -56, -7], "600 K": [-492, -296, -117, -30], "900 K": [-559, -361, -174, -58]}, "seebeck_coefficient_by_axis_microvolt_per_K": {"a": {"300 K": [-462, -269, -109, -52], "600 K": [-575, -379, -200, -90], "900 K": [-652, -454, -266, -118]}, "c": {"300 K": [-450, -257, -104, -70], "600 K": [-580, -385, -214, -121], "900 K": [-681, -484, -299, -158]}}, "conductivity_over_relaxation_time_1e18_per_ohm_m_s": {"300 K": [0.055, 0.54, 4.6, 31], "600 K": [0.044, 0.43, 4.0, 30], "900 K": [0.037, 0.37, 3.5, 28]}, "conductivity_over_relaxation_time_by_axis_1e18_per_ohm_m_s": {"a": {"300 K": [0.064, 0.63, 5.5, 35], "600 K": [0.052, 0.51, 4.7, 33], "900 K": [0.042, 0.42, 4.0, 31]}, "c": {"300 K": [0.037, 0.36, 2.8, 22], "600 K": [0.028, 0.28, 2.6, 23], "900 K": [0.025, 0.25, 2.4, 23]}}, "undoped_seebeck_coefficient_microvolt_per_K": {"900 K": -600}, "undoped_seebeck_coefficient_with_scattering_by_density_of_states_microvolt_per_K": {"900 K": -976}, "undoped_seebeck_coefficient_by_axis_microvolt_per_K": {"a": {"900 K": -562}, "c": {"900 K": -742}}, "undoped_conductivity_over_relaxation_time_1e18_per_ohm_m_s": {"900 K": 0.0001}, "undoped_conductivity_over_relaxation_time_by_axis_1e18_per_ohm_m_s": {"a": {"900 K": 0.00012}, "c": {"900 K": 6.6e-05}}, "undoped_carriers_of_each_sign_per_cm3": {"900 K": 2200000000000000.0}, "fermi_level_above_the_conduction_band_bottom_eV": {"300 K": [-0.07, -0.01, 0.08, 0.28], "600 K": [-0.21, -0.09, 0.05, 0.26], "900 K": [-0.39, -0.21, -0.02, 0.24]}, "conductivity_mass_in_electron_masses": {"300 K": [0.51, 0.52, 0.61, 0.92], "600 K": [0.64, 0.65, 0.71, 0.95], "900 K": [0.77, 0.77, 0.81, 1.0]}, "seebeck_mass_in_electron_masses": {"300 K": [0.77, 0.78, 0.85, 1.9], "600 K": [0.95, 0.96, 1.1, 1.8], "900 K": [1.2, 1.2, 1.3, 1.7]}, "highest_power_factor_over_relaxation_time_1e10_W_per_m_K2_s": {"300 K": 9.7, "600 K": 28, "900 K": 47}, "doping_at_that_power_factor_per_cm3": {"300 K": 1e+21, "600 K": 1e+21, "900 K": 1e+21}, "seebeck_coefficient_at_that_power_factor_microvolt_per_K": {"300 K": -56, "600 K": -98, "900 K": -129}, "with_a_coefficient_of_at_least_100_microvolt_per_K": {"highest_power_factor_over_relaxation_time_1e10_W_per_m_K2_s": {"300 K": 5.5, "600 K": 28}, "doping_at_that_power_factor_per_cm3": {"300 K": 6e+19, "600 K": 9e+20}, "seebeck_coefficient_at_that_power_factor_microvolt_per_K": {"300 K": -134, "600 K": -101}}, "gap_of_these_bands_eV": 1.85}, "structure": {"cell": {"a": 7.297, "c": 4.233}, "sites": [["Ba", "2a", 0, 0, 0], ["Se", "2c", 0, 0.5, 0.1713], ["Se", "4e", 0.1917, 0.6917, 0.4848]], "relaxed_in": "r²SCAN+rVV10", "starting_structure": "a measured one from the Crystallography Open Database"}, "ground_state": {"method": "r²SCAN+rVV10", "program": "dft", "energy_above_hull_meV_per_atom": 0, "magnetic_order": "none"}, "notes_on_the_results": {"notes": ["The bands are r²SCAN's, corrected by a fit to HSE06's own levels at 39 k-points. Near the edges the fit misses a point that is left out of it by about 3 meV, on average.", "The bands have a gap of 1.85 eV, against a gap of 1.29 eV in r²SCAN with spin–orbit coupling.", "Within 0.3 eV of their bottom, the conduction bands have minima at a point near k = (0, 0, 0.14) (2 valleys) and at Γ (one valley, 0.20 eV higher). Here k is in the reciprocal axes of the conventional cell. Valleys with a barrier of under 15 meV between them count as one.", "The undoped values hang on the gap, and the coefficient above all on the assumption that electrons and holes have the same relaxation time. At 900 K they hold only for a perfect crystal, since a real one's defects can outnumber so few carriers. At 900 K the coefficient can be tens of μV/K off, since the sums count no state over 18 kT from the Fermi level. At 300 and 600 K the gap is too wide for the sums to give them.", "The highest power factor is sought among the dopings of 10¹⁷ to 10²¹ per cm³ that give the coefficient the carriers' own sign, and leave the Fermi level within 0.5 eV of the gap. At 300, 600 and 900 K it is still rising at one of those limits. At 300 and 600 K its coefficient is under 100 μV/K in size, so the carriers' own conduction of heat would leave a poor thermoelectric.", "The remaining notes are on the crystal's structure and ground state.", "Learned potentials relaxed some other structures of this formula and put them higher, and DFT didn't calculate them, so one may still be lower."], "on_the_method": {"known_error": "In our only tests with gaps over 1 eV in r²SCAN, on three oxides and TiCoSb, whose gaps reach 2.2 eV, it fell short of all 14 measured coefficients, typically by a third."}}, "run_times": {"this_property": ["r²SCAN single point, 2 runs (8 atoms): 6 s (48 k-points) and 14 s (160 k-points) on 4 vCPUs (Intel Xeon 6975P-C).", "r²SCAN single point with band energies, 4 runs (8 atoms, 48 k-points): from 6 s (bands at 6 k-points) to 34 s (bands at 47 k-points) on 4 vCPUs, summing to 56 s.", "r²SCAN+SOC single point with band energies, 4 runs (8 atoms, 48 k-points): from 15 s (bands at 24 k-points) to 45 s (bands at 103 k-points) on 16 vCPUs (AMD EPYC), summing to 1.8 min.", "r²SCAN+SOC single point with band energies, 2 runs (8 atoms, 48 k-points): 23 s (bands at 7 k-points) and 35 s (bands at 13 k-points) on 4 vCPUs (AMD EPYC).", "Gaussian-process model of a hybrid's correction to the bands, 3 runs: 1 to 2 s each on 4 vCPUs (AMD EPYC), summing to 4 s.", "HSE06+SOC single point with band energies, 2 runs (8 atoms, 16 k-points, light settings): 3.8 min (bands at 18 k-points) and 3.8 min (bands at 14 k-points) on 16 vCPUs (AMD EPYC).", "BoltzTraP2, band interpolation and Boltzmann transport (8 atoms, 20 bands, 178 irreducible k-points): 6 s on 4 vCPUs (AMD EPYC).", "BoltzTraP2, band interpolation and search for valleys (8 atoms, 20 bands, 178 irreducible k-points): 3 s on 4 vCPUs (AMD EPYC).", "Together these used 2.7 vCPU-hours."]}}